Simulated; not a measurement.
{"formula": "MoNi3", "space_group": "Pmmn", "property": "phonon spectrum", "method": {"name": "harmonic phonons by finite displacements in r²SCAN", "program": "The DFT code for the forces and phonopy 4.13 for the interpolation, with our own scripts for the force constants and sums", "known_error": "In our tests on crystals that r²SCAN makes metals without moments, the entropy at 298 K was typically 2% from the measured one and at worst 13% too low (13 crystals), the highest optical frequency at Γ, without any longitudinal shift, typically 4% and at worst 14% (14), and the zone's boundary wasn't tested."}, "notes": ["The force constants are from frozen waves at 8 distinct wavevectors, on a superlattice that is at least 8 Å across.", "The electrons are smeared by 0.15 eV, which weakens any anomaly that comes from the Fermi surface.", "On a superlattice under 10 Å across the displacements may be off by 5% or more, since it has few of the long waves on which they rest.", "The sums over the modes are given whether or not the crystal survives to each temperature, and leave out anharmonicity, thermal expansion and the electrons' part.", "The k-points can move a metal's low modes far: in our tests a denser mesh raised one by half in one metal, and made a large imaginary one real in another.", "An instability that the Fermi surface causes between the calculated wavevectors could be missed, as could a weak one to a uniform strain.", "The Debye temperature is that of a Debye spectrum with the same mean frequency, and can lie far from the usual one, which rests on the sound waves.", "The dispersion's lines are in the reciprocal axes of the conventional cell, and run from Γ up to the wave that doubles the primitive cell. A point with * is interpolated, which is least sure for the lowest branches, and can make a real mode imaginary. On a superlattice under 10 Å across, a low mode with * can be off by half or more, as one was in our test of HfVGe.", "Wavevectors q are in the reciprocal axes of the conventional cell."], "caution": "The crystal's structure or ground state is in some doubt; see the notes after the results.", "structure": {"origin_choice": 2, "cell": {"a": 4.198, "b": 4.972, "c": 4.422}, "sites": [["Mo", "2a", 0.25, 0.25, 0.1543], ["Ni", "2b", 0.25, 0.75, 0.1666], ["Ni", "4e", 0.25, -0.0014, 0.6596]], "relaxed_in": "r²SCAN", "starting_structure": "a measured one from the Crystallography Open Database"}, "values": {"has_imaginary_modes": false, "highest_frequency_cm-1": 289, "optical_frequencies_at_gamma_cm-1": [142, 143, 153, 155, 172, 187, 190, 194, 208, 210, 223, 227, 234, 250, 253, 254, 262, 262, 272, 274, 275], "frequencies_at_zone_boundary_cm-1": {"q = (0, 1/2, 0)": [84, 84, 109, 109, 179, 179, 193, 193, 196, 196, 206, 206, 212, 212, 222, 222, 244, 244, 248, 248, 264, 264, 274, 274], "q = (0, 0, 1/2)": [92, 102, 110, 113, 156, 160, 165, 171, 179, 181, 194, 212, 216, 219, 221, 223, 238, 244, 247, 251, 258, 274, 276, 283], "q = (1/2, 0, 0)": [98, 98, 108, 108, 169, 169, 175, 175, 183, 183, 184, 184, 217, 217, 217, 217, 233, 233, 272, 272, 273, 273, 282, 282], "q = (0, 1/2, 1/2)": [123, 123, 146, 146, 149, 149, 161, 161, 199, 199, 212, 212, 236, 236, 238, 238, 242, 242, 250, 250, 251, 251, 268, 268], "q = (1/2, 0, 1/2)": [138, 138, 150, 150, 159, 159, 176, 176, 184, 184, 190, 190, 193, 193, 197, 197, 244, 244, 255, 255, 283, 283, 284, 284], "q = (1/2, 1/2, 0)": [140, 140, 157, 157, 163, 163, 167, 167, 179, 179, 185, 185, 230, 230, 233, 233, 238, 238, 248, 248, 269, 269, 270, 270], "q = (1/2, 1/2, 1/2)": [161, 161, 166, 166, 168, 168, 169, 169, 194, 194, 195, 195, 201, 201, 203, 203, 248, 248, 256, 256, 258, 258, 288, 288]}, "dispersion_cm-1": {"(ζ, 0, 0)": {"ζ = 0": [0, 0, 0, 142, 143, 153, 155, 172, 187, 190, 194, 207, 210, 223, 227, 234, 250, 253, 254, 262, 262, 272, 274, 275], "ζ = 1/8*": [27, 30, 66, 139, 147, 150, 157, 170, 186, 187, 197, 205, 207, 220, 227, 235, 238, 257, 261, 264, 265, 269, 274, 278], "ζ = 1/4*": [53, 59, 126, 130, 141, 157, 161, 168, 179, 184, 198, 200, 206, 214, 217, 225, 245, 260, 261, 266, 268, 272, 274, 282], "ζ = 3/8*": [77, 85, 116, 127, 164, 166, 173, 175, 177, 179, 188, 193, 196, 213, 221, 221, 243, 244, 265, 272, 272, 275, 277, 284], "ζ = 1/2": [98, 98, 108, 108, 169, 169, 175, 175, 183, 183, 184, 184, 217, 217, 217, 217, 233, 233, 272, 272, 273, 273, 282, 282]}, "(0, ζ, 0)": {"ζ = 0": [0, 0, 0, 142, 143, 153, 155, 172, 187, 190, 194, 207, 210, 223, 227, 234, 250, 253, 254, 262, 262, 272, 274, 275], "ζ = 1/8*": [21, 26, 58, 137, 150, 155, 162, 174, 176, 193, 202, 210, 212, 220, 222, 237, 251, 252, 253, 259, 262, 271, 274, 275], "ζ = 1/4*": [42, 54, 111, 123, 155, 164, 169, 179, 180, 197, 208, 211, 211, 214, 223, 239, 244, 249, 253, 256, 257, 270, 274, 274], "ζ = 3/8*": [63, 82, 104, 133, 156, 174, 185, 186, 199, 202, 202, 202, 209, 216, 227, 232, 240, 243, 250, 252, 260, 267, 273, 275], "ζ = 1/2": [84, 84, 109, 109, 179, 179, 193, 193, 196, 196, 206, 206, 212, 212, 222, 222, 244, 244, 248, 248, 264, 264, 274, 274]}, "(0, 0, ζ)": {"ζ = 0": [0, 0, 0, 142, 143, 153, 155, 172, 187, 190, 194, 207, 210, 223, 227, 234, 250, 253, 254, 262, 262, 272, 274, 275], "ζ = 1/8*": [26, 29, 62, 143, 144, 152, 160, 173, 182, 183, 189, 205, 216, 225, 226, 236, 248, 249, 251, 262, 267, 271, 273, 276], "ζ = 1/4*": [52, 56, 119, 139, 141, 150, 169, 171, 175, 180, 183, 197, 219, 223, 232, 232, 244, 247, 247, 260, 267, 271, 272, 279], "ζ = 3/8*": [76, 82, 126, 126, 157, 159, 165, 167, 172, 178, 187, 203, 219, 219, 224, 231, 241, 245, 249, 250, 262, 272, 275, 282], "ζ = 1/2": [92, 102, 110, 113, 156, 160, 165, 171, 179, 181, 194, 212, 216, 219, 221, 223, 238, 244, 247, 251, 258, 274, 276, 283]}}, "density_of_states": {"bin_width_cm-1": 20, "percent_of_modes": [0, 0, 0, 1, 2, 3, 5, 9, 15, 13, 13, 9, 12, 15, 3]}, "mean_frequency_cm-1": 203, "mean_frequency_by_element_cm-1": {"Mo": 189, "Ni": 208}, "debye_temperature_of_the_mean_frequency_K": 390, "widest_gap_cm-1": 0, "zero_point_energy_meV_per_atom": 37.8, "vibrational_free_energy_meV_per_atom": {"50 K": 38, "100 K": 36, "200 K": 22, "298 K": -1, "600 K": -116, "1000 K": -327}, "vibrational_entropy_J_per_K_mol_atoms": {"50 K": 1.2, "100 K": 6.7, "200 K": 18.7, "298 K": 27.5, "600 K": 44.1, "1000 K": 56.7}, "isochoric_heat_capacity_J_per_K_mol_atoms": {"50 K": 3.6, "100 K": 13.0, "200 K": 20.8, "298 K": 22.9, "600 K": 24.4, "1000 K": 24.8}, "isochoric_specific_heat_at_298_K_J_per_g_K": 0.337, "mean_on_site_force_constant_N_per_m": {"Mo": 217, "Ni": 159}, "rms_displacement_along_one_axis_at_298_K_Å": {"Mo": 0.057, "Ni": 0.065}, "rms_displacement_along_one_axis_at_0_K_Å": {"Mo": 0.032, "Ni": 0.039}, "rms_displacement_by_axis_at_298_K_Å": {"Mo": {"a": 0.058, "b": 0.057, "c": 0.056}, "Ni": {"a": 0.067, "b": 0.063, "c": 0.063}}}, "ground_state": {"method": "r²SCAN", "program": "dft", "energy_above_hull_meV_per_atom": 0, "magnetic_order": "none"}, "notes_on_the_results": {"notes": ["The zone's boundary is listed only where a wave doubles the cell. The softest mode there has 64% of its kinetic energy on Ni and 36% on Mo, and moves the atoms mostly along a.", "The spectrum has no gap wider than 6 cm⁻¹.", "The remaining notes are on the crystal's structure and ground state.", "Learned potentials relaxed some other structures of this formula and put them higher, and DFT didn't calculate them, so one may still be lower."]}, "run_times": {"this_property": ["r²SCAN single point (8 atoms, 1,024 k-points): 19 s on 4 vCPUs (AMD EPYC).", "r²SCAN single point, 34 runs: from 23 s (8 atoms, 1,024 k-points) to 81 s (16 atoms, 512 k-points) on 16 vCPUs (AMD EPYC), summing to 32 min.", "phonopy, phonon spectrum and thermal properties from given force constants (8 atoms): 2 s on 4 vCPUs (AMD EPYC).", "phonopy, phonon density of states from given force constants (8 atoms): 2 s on 4 vCPUs (AMD EPYC).", "phonopy, phonon dispersion from given force constants (8 atoms): 2 s on 4 vCPUs (AMD EPYC).", "Together these used 8.6 vCPU-hours."]}}